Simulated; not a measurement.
{"formula": "Mg4Pd2CuAu", "space_group": "R-3m", "property": "relaxed structure and formation energy", "method": {"name": "r²SCAN", "program": "dft", "known_error": "On alloys and other crystals with few anions or none in our tests, it missed measured formation enthalpies by 0.05 eV per atom and volumes by 1.5% on average. Its competing phases and elements may have used any of our builds. Put on one zero, their energies agreed within 0.13 meV per atom in nine of ten, but about one magnetic run in fifty ended in another state."}, "notes": ["A learned potential took the relaxation's first steps, and DFT finished it. No distortion of lower symmetry was looked for, except any that an order of spins or orbitals brings, so the crystal may be unstable against one.", "The values with spin–orbit coupling rest on a further run, with no atom moved. All the others leave it out.", "The hull is built from a list of measured and predicted phases of these elements, in the same method. Most of those were relaxed by a learned potential and then loosely by DFT, which in a few left the potential's cell as it was.", "In our tests the cohesive energies of 22 transition metals missed by 0.4 eV per atom on average, and a compound carries its elements' errors in proportion.", "The states at the Fermi level are averaged over about 0.1 eV.", "A label such as Mg1 counts that element's sites, in the structure's order.", "The formation energy is relative to hcp Mg, fcc Pd (ferromagnetic in r²SCAN, unlike the real metal; the moments lower that metal by about 10 meV per Pd atom), fcc Cu and fcc Au.", "Our list of phases has no other structure of this formula, so none was compared."], "values": {"formation_energy_eV_per_atom": -0.525, "energy_above_hull_meV_per_atom": 36, "cohesive_energy_eV_per_atom": 3.32, "band_gap_eV": 0.0, "states_at_fermi_level_per_eV_per_atom": 0.34, "unenhanced_sommerfeld_coefficient_mJ_per_K2_per_mol_of_atoms": 0.79, "density_g_per_cm3": 7.38, "volume_Å3_per_atom": 16.04, "magnetic_order": "none", "formation_energy_with_spin_orbit_eV_per_atom": -0.527, "band_gap_with_spin_orbit_eV": 0.0, "states_at_fermi_level_with_spin_orbit_per_eV_per_atom": 0.34, "dimensions_of_bonding": 3, "is_polar": false, "nearest_neighbours_Å": {"Mg–Pd": 2.7, "Mg–Cu": 2.72, "Mg–Au": 2.76}, "neighbours": {"Mg1": "1 Cu at 2.72 Å, 4 Pd (3 at 2.75 and 1 at 2.82 Å), 3 Au at 2.76 Å and 6 Mg (3 at 3.17 and 3 at 3.22 Å)", "Mg2": "4 Pd (1 at 2.70 and 3 at 2.75 Å), 3 Cu at 2.74 Å, 1 Au at 2.79 Å and 6 Mg (3 at 3.14 and 3 at 3.17 Å)", "Pd": "8 Mg (1 at 2.70, 6 at 2.75 and 1 at 2.82 Å), 3 Cu at 3.16 Å and 3 Au at 3.20 Å", "Cu": "8 Mg (2 at 2.72 and 6 at 2.74 Å) and 6 Pd at 3.16 Å", "Au": "8 Mg (6 at 2.76 and 2 at 2.79 Å) and 6 Pd at 3.20 Å"}, "lowest_mixture_of_other_formulas": [{"formula": "Mg4PdAu2", "space_group": "R-3m", "share_of_atoms": 0.438, "formation_energy_eV_per_atom": -0.615, "structure_is_from": "Alexandria"}, {"formula": "MgPd", "space_group": "Pm-3m", "share_of_atoms": 0.375, "formation_energy_eV_per_atom": -0.717, "structure_is_from": "the Materials Project"}, {"formula": "MgCu2", "space_group": "Fd-3m", "share_of_atoms": 0.188, "formation_energy_eV_per_atom": -0.126, "structure_is_from": "the Materials Project"}], "energy_above_that_mixture_meV_per_atom": 36}, "structure": {"cell": {"a": 4.49, "c": 22.047}, "sites": [["Mg", "6c", 0, 0, 0.1234], ["Mg", "6c", 0, 0, 0.3736], ["Pd", "6c", 0, 0, 0.2514], ["Cu", "3a", 0, 0, 0], ["Au", "3b", 0, 0, 0.5]], "relaxed_in": "r²SCAN", "before_relaxation": {"source": "a calculated one from the Alexandria database", "space_group": "R-3m", "cell": {"a": 4.545, "c": 22.24}, "sites": [["Mg", "6c", 0, 0, 0.1234], ["Mg", "6c", 0, 0, 0.3736], ["Pd", "6c", 0, 0, 0.2513], ["Cu", "3a", 0, 0, 0], ["Au", "3b", 0, 0, 0.5]]}}, "notes_on_the_results": {"notes": ["No lower state came from starting with parallel spins."]}, "run_times": {"relaxation_and_ground_state": ["The learned potential PET-MAD, first guess at the structure, which DFT may not use (8 atoms): 11 s on 4 vCPUs (AMD EPYC).", "r²SCAN single point, 5 runs (8 atoms): from 9 s (256 k-points, light settings) to 20 s (864 k-points) on 4 vCPUs (AMD EPYC), summing to 64 s.", "r²SCAN relaxation (8 atoms, 338 k-points, 5 steps): 18 s on 4 vCPUs (AMD EPYC).", "r²SCAN relaxation (8 atoms, 864 k-points, 4 steps): 10 s on 16 vCPUs (AMD EPYC).", "r²SCAN single point with band energies (8 atoms, 392 k-points, bands at 180 k-points): 8 s on 16 vCPUs (AMD EPYC).", "r²SCAN single point with density of states (8 atoms, 196 k-points, 1,568-point k-mesh for the density of states): 17 s on 4 vCPUs (AMD EPYC).", "r²SCAN+SOC single point with density of states (8 atoms, 196 k-points, 1,568-point k-mesh for the density of states): 23 s on 16 vCPUs (AMD EPYC).", "Together these used 18 vCPU-minutes."]}}